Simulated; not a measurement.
{"formula": "AgZnAl2", "space_group": "R-3m", "property": "optical response and colour of a metal", "method": {"name": "r²SCAN", "program": "dft", "known_error": "In our tests on 21 metals, its reflectance near 633 nm missed the measured one by 4 percentage points in the median, but by 19 to 28 in copper, TiN and AuAl₂, and in an earlier test by 38 in VN."}, "notes": ["The spectrum is that of independent particles, without local fields or spin–orbit coupling. The free electrons' damping isn't calculated, but taken as 0.1 eV. The transitions between bands are smeared by 0.1 eV, and their lifetimes, which would smooth peaks and dips, are left out.", "A reflectance is a flat surface's at normal incidence, and the colour is that of its mirror reflection in daylight. They and ε are means over polarisations. The film is free-standing and has that mean ε, and the sunlight is AM1.5G. The sphere is far smaller than the wavelength, and a value for a range is a mean over photon energy. The dip is the lowest clear local minimum from 390 to 750 nm, and its place is only rough.", "r²SCAN puts the filled d bands of Ag too high, so any transitions from them begin too low, in a true metal by some tenths of an eV.", "The lowest plasmon is taken as the first energy at which ε₁ rises through zero with an ε₂ under 2, or under 5 if that zero is sharp. The strongest peak of energy loss can lie far higher. Over 8 eV ε₁ often grazes zero, so the plasmon can be many eV wide, and another zero could have counted. Its energy hasn't been tested against measurement."], "values": {"unscreened_plasma_energy_of_free_electrons_eV": 7.61, "least_unscreened_plasma_energy_over_polarisations_eV": 5.56, "polarisation_of_plasmon_and_onset": "across c", "lowest_plasmon_eV": 13.06, "interband_onset_eV": null, "reflectance_percent": {"450 nm": 77, "550 nm": 74, "633 nm": 77, "650 nm": 78}, "permittivity_at_633_nm": {"ε1": -18, "ε2": 25}, "dip_in_reflectance": {"wavelength_nm": 540, "reflectance_percent": 74}, "interband_ε2": {"0.5 eV": 157, "0.75 eV": 93, "1 eV": 50, "1.25 eV": 36, "1.5 eV": 27, "2 eV": 25, "3 eV": 14, "5 eV": 2.5}, "plasmonic_quality_−ε1/ε2_at_633_nm": 0.71, "colour_CIELAB": {"L*": 89, "a*": 2, "b*": -1, "C*": 2}, "sunlight_absorbed_by_an_opaque_piece_percent": 20, "daylight_through_a_10_nm_film_percent": 14, "width_of_hyperbolic_range_eV": 0.0, "absorption_of_a_small_sphere_in_water_um2_per_um3": {"400 to 700 nm": 7.2, "700 to 1350 nm": 1.9}, "mean_interband_ε2_from_800_to_2500_nm": 66}, "structure": {"cell": {"a": 2.933, "c": 25.709}, "sites": [["Ag", "3a", 0, 0, 0], ["Zn", "3b", 0, 0, 0.5], ["Al", "6c", 0, 0, 0.2482]], "relaxed_in": "r²SCAN", "starting_structure": "a calculated one from the Alexandria database"}, "ground_state": {"method": "r²SCAN", "program": "dft", "energy_above_hull_meV_per_atom": 28, "magnetic_order": "none"}, "notes_on_the_results": {"notes": ["The free electrons' plasma energy is 7.61 eV (8.4 across c and 5.6 along c). The plasmon is given for light polarised across c, where the crystal conducts best. With the transitions between bands, the lowest plasmon lies at 13.06 eV, where that polarisation's ε₁ rises through zero and ε₂, with the free electrons' part, is 0.82.", "For light polarised across c, the ε₂ of the transitions between bands is already over 1 at 0.3 eV, the lowest energy that is looked at, so no onset is given. A clear window, in which it stays under 1 just above the plasmon, is looked for only where the plasmon lies under 5 eV.", "At 633 nm, by axis, ε is −26 + 16i across c and −1.6 + 44i along c. Depending on the polarisation, it reflects 83% across c and 66% along c, a contrast of 17 points.", "The absorption of a small sphere of it in water has no strong, clear peak between 0.5 and 5 eV, but rises to 84 μm² per μm³ by 5 eV. The sphere's plasmon needs ε₁ near −3.5 and a small ε₂.", "From 1.33 eV to 1.90 eV, ε₁ is negative for one polarisation and positive for another. But to count as hyperbolic it has to be larger in size than ε₂ in both, and no such range is 0.05 eV wide. Within that stretch it comes nearest at 1.56 eV, where ε is −51 + 22i across c and 9.3 + 38i along c."]}, "run_times": {"this_property": ["r²SCAN single point with independent-particle optics (4 atoms, 1,024 k-points, 40 bands, k·p interpolation between the k-points): 30 s on 4 vCPUs (AMD EPYC)."]}}